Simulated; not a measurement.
{"formula": "InSbSe", "space_group": "Cm", "property": "band gap under pressure", "method": {"name": "r²SCAN+rVV10, from cells of slightly less and more volume with the shape and atoms relaxed, at 0 K", "program": "dft", "known_error": "In our tests of r²SCAN on nine mostly stiff crystals without moments, the gap's dE/d ln V was on average 1.0 eV from the measured one and its dE/dP 7 meV per GPa, though a soft crystal's error per GPa can be many times that."}, "notes": ["Its molecules, chains or layers are only weakly bound to one another, so the modulus, and any slope per GPa, is rough.", "The slopes leave out spin–orbit coupling, which can change them.", "The remaining notes are on the crystal's structure and ground state.", "The gap in r²SCAN+rVV10 is typically 20 to 30% too narrow, by our tests."], "caution": "Some of these results are doubtful; see the notes after them.", "values": {"gap_slope_with_pressure_meV_per_GPa": 28.0, "gap_slope_with_log_volume_eV": -0.56, "least_direct_gap_slope_with_log_volume_eV": null, "hydrostatic_bulk_modulus_GPa": 19.9}, "structure": {"cell": {"a": 15.952, "b": 4.063, "c": 6.801, "beta": 114.14}, "sites": [["In", "2a", 0, 0, 0], ["In", "2a", 0.4903, 0, 0.4518], ["Sb", "2a", 0.1882, 0, 0.2714], ["Sb", "2a", 0.6816, 0, 0.5589], ["Se", "2a", 0.4206, 0, 0.7426], ["Se", "2a", 0.8943, 0, 0.2162]], "relaxed_in": "r²SCAN+rVV10", "starting_structure": "a calculated one from the Alexandria database"}, "ground_state": {"method": "r²SCAN+rVV10", "program": "dft", "energy_above_hull_meV_per_atom": 29, "band_gap_eV": 1.21, "band_gap_with_spin_orbit_eV": 1.16, "magnetic_order": "none"}, "notes_on_the_results": {"notes": ["With 2% less and more volume (steps of 0.02 in ln V), and the shape and atoms relaxed, the pressure changes by +0.43 and −0.36 GPa, which is a bulk modulus of 19.9 GPa. Each 1% of volume changes a by 0.53%, b by 0.15% and c by 0.30%, and the angles too.", "The r²SCAN+rVV10 gap changes by +10 meV when squeezed and by −12 meV when stretched, so dE/d ln V is −0.56 eV and dE/dP is 28.0 meV per GPa.", "The least direct gap changes by −15 meV when squeezed and by −12 meV when stretched. Those make no single slope. The squeezed side alone gives a dE/d ln V of 0.76 eV and the stretched side −0.59, and neither counts as a result.", "A slope of under 1 eV in the volume is within the method's error, so even its sign is unsure."]}, "run_times": {"this_property": ["r²SCAN+rVV10 relaxation in a fixed cell, 9 runs (6 atoms, 192 k-points): from 11 s (1 step) to 24 s (5 steps) on 16 vCPUs (AMD EPYC), summing to 3.0 min.", "r²SCAN+rVV10 single point with band energies, 3 runs (6 atoms, 48 k-points, bands at 49 k-points): 15 s each on 4 vCPUs (AMD EPYC), summing to 45 s.", "Together these used 50 vCPU-minutes."]}}